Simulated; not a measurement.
{"formula": "Ba6Ag2AuO", "space_group": "P2_1/c", "property": "electric field gradients and quadrupole couplings", "method": {"name": "r²SCAN", "program": "dft", "known_error": "These runs use's own PAW data, which differ from the ground state's."}, "notes": ["The gradients are for atoms at rest. Vzz is the tensor's principal value of largest size. A coupling is the size of eQVzz/h, for the isotope's tabulated quadrupole moment Q (Stone, IAEA, INDC(NDS)-0833, 2021). A site's number counts its element's sites in the structure's order.", "Spin–orbit coupling is left out, which can move the gradients at and beside Au. In our tests it moved some heavy elements' by next to nothing, and Bi's in Bi₂Se₃ by over half.", "At Ba1, Ba2, Ba3, Ag and O, a coarser mesh of k-points may change the gradient by up to a quarter, or by 0.04 × 10²¹ V/m² where it is small."], "caution": "Some of these results are doubtful; see the notes after them.", "values": {"sites": {"Ba1": {"Vzz_1e21_V_per_m2": -10.1, "asymmetry": 0.3, "isotope": "137Ba", "quadrupole_coupling_size_MHz": 57.7, "highest_NQR_line_MHz": 29.3}, "Ba2": {"Vzz_1e21_V_per_m2": -8.81, "asymmetry": 0.47, "isotope": "137Ba", "quadrupole_coupling_size_MHz": 50.3, "highest_NQR_line_MHz": 26.1}, "Ba3": {"Vzz_1e21_V_per_m2": -11.2, "asymmetry": 0.39, "isotope": "137Ba", "quadrupole_coupling_size_MHz": 64.1, "highest_NQR_line_MHz": 32.9}, "Ag": {"Vzz_1e21_V_per_m2": 4.3, "asymmetry": 0.07}, "Au": {"Vzz_1e21_V_per_m2": -5.3, "asymmetry": 0.18, "Vzz_axis": "towards a neighbouring Ba", "isotope": "197Au", "quadrupole_coupling_size_MHz": 70.1, "highest_NQR_line_MHz": 35.2}, "O": {"Vzz_1e21_V_per_m2": -1.15, "asymmetry": 0.86, "isotope": "17O", "quadrupole_coupling_size_MHz": 0.714, "highest_NQR_line_MHz": 0.193}}}, "structure": {"cell": {"a": 7.804, "b": 8.502, "c": 13.665, "beta": 124}, "sites": [["Ba", "4e", 0.1417, 0.1683, 0.4418], ["Ba", "4e", 0.2828, 0.7011, 0.4424], ["Ba", "4e", 0.3875, 0.0289, 0.2712], ["Ag", "4e", 0.2062, 0.1003, 0.749], ["Au", "2a", 0, 0, 0], ["O", "2d", 0.5, 0, 0.5]], "relaxed_in": "r²SCAN", "starting_structure": "a calculated one from the Alexandria database"}, "ground_state": {"method": "r²SCAN", "program": "dft", "energy_above_hull_meV_per_atom": 61, "magnetic_order": "none"}, "notes_on_the_results": {"notes": ["At Au, a coarser mesh of k-points changes the gradient by 10%.", "By Löwdin's projections in the DFT code, Au's d orbitals hold 9.69 electrons, and dxy + dx²−y² − (dxz + dyz)/2 − dz² is −0.01, with z along the axis of Vzz. These counts move charge from anions to cations, so they compare only between sites with like neighbours, and to about 0.03 electron. A positive imbalance makes Vzz more positive, but uneven p orbitals, which aren't counted, often outweigh it.", "The gradient at Au is less sure than the known error says. Those of linear gold(I) were 11 to 38% too small, and those of square-planar gold(III) up to 1.9 mm/s off, most of all where the measured one is near zero.", "Where the asymmetry is near 1, Vzz's sign and axis say little."]}, "run_times": {"this_property": ["r²SCAN single point with electric field gradients (20 atoms, 240 k-points): 1.8 min on 16 vCPUs (Intel Xeon).", "r²SCAN single point with electric field gradients on a coarser k-mesh as a check (20 atoms, 120 k-points): 2.9 min on 4 vCPUs (Intel Xeon).", "r²SCAN single point (20 atoms, 120 k-points): 38 s on 16 vCPUs (Intel Xeon).", "Together these used 51 vCPU-minutes."]}}